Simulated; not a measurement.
{"formula": "Pd5SnSi", "space_group": "P4/mmm", "property": "band gap", "method": {"name": "HSE06, without phonons or spin–orbit coupling, but for the values that name the coupling", "program": "dft", "known_error": "In our tests HSE06 closed several narrow gaps, of up to 0.3 eV, and an optical one of 0.75 eV. A zero can also be false where the real crystal has a lower symmetry."}, "values": {"band_gap_eV": 0.0, "band_gap_with_spin_orbit_eV": 0.0}, "structure": {"cell": {"a": 3.972, "c": 6.944}, "sites": [["Pd", "1a", 0, 0, 0], ["Pd", "4i", 0, 0.5, 0.2958], ["Sn", "1c", 0.5, 0.5, 0], ["Si", "1b", 0, 0, 0.5]], "relaxed_in": "r²SCAN", "starting_structure": "a calculated one from the Materials Project"}, "ground_state": {"method": "r²SCAN", "program": "dft", "energy_above_hull_meV_per_atom": 0, "band_gap_eV": 0.0, "band_gap_with_spin_orbit_eV": 0.0, "magnetic_order": "none"}, "notes_on_the_results": {"notes": ["When HSE06 is made self-consistent with spin–orbit coupling, there is still no gap."]}, "run_times": {"this_property": ["HSE06 single point with band energies (7 atoms, 128 k-points, bands at 2 k-points): 42 s on 16 vCPUs (AMD EPYC).", "r²SCAN+SOC single point with band energies (7 atoms, 294 k-points, with a search for the band edges): 1.7 min on 16 vCPUs (Intel Xeon).", "HSE06+SOC single point with band energies (7 atoms, 128 k-points, bands at 1 k-point): 98 s on 16 vCPUs (AMD EPYC).", "Together these used 65 vCPU-minutes."]}}